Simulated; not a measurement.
{"series": "H that takes the H off one passivated site (at H107, a dangling bond on As, backed by one Al, one Ga and one In) in a stack of Al₂O₃ on As-terminated In₀.₅Ga₀.₅As(001), by that H", "what_changes": "that H", "about": "These values are gathered from the members' own records, and the series may have further members that aren't given here. A pair of members is compared in the methods that have both. The methods disagree on it if two put it in opposite orders, each by more than any stated margin, and it's otherwise too close to tell if one is within that margin. Signs are counted likewise. A percentage is null where the mean size is within the margin. Agreement between methods doesn't show that they're right.", "quantities": [{"quantity": "the barrier from the start, in eV", "methods_and_checks": ["Plane-wave PAW DFT, with waves that fade out about a cutoff of 510 eV and end at 561, the one k-point (¼, ¼, ¼) and 0.01 eV of Gaussian smearing. A learned potential proposed each route, and r²SCAN and HSE06 each relaxed its ends and its elastic band, unless a member's note says otherwise. The other hybrids are single points on HSE06's path, and the other functionals on r²SCAN's. Each member has its own lowest route, so the partner atoms can differ, as well as what the series changes. A route has a start and an end. Each is this route's own local minimum, with the reactants or the products side by side, and their lowest form can lie well under it. A site alone was relaxed once from the clean stack's structure, with no search for lower forms. Against 10 measured activation energies of H₂'s reaction with dangling bonds and of the H's loss, with zero-point terms, HSE06 was 0.35 eV off on average (16% of their size). That missed our marks, but beat predicting no change between like cases. The others' mean misses were: HISS 0.36 eV (17%), r²SCAN 0.39 eV (18%). At the Si and Ge of a channel, its barriers counted from H₂ in the gas were on average 0.33 eV too low (21%), and its energies to free an H atom 0.48 eV too high (18%). Some of the measured barriers count from H₂ dissolved in the oxide, which could move that first error by 0.1 eV (6%) either way. Those are all in Si, SiGe, SiC or SiO₂, and no other material's, passivant's or step's energy was checked. For Al₂O₃ on As-terminated In₀.₅Ga₀.₅As(001), the HSE06 barrier for holes from In₀.₅Ga₀.₅As into amorphous Al₂O₃, as a mean over its interfaces, is 1.17 eV (44%) over one laboratory's measurement. For Al₂O₃ on As-terminated In₀.₅Ga₀.₅As(001), the HSE06 barrier for electrons from the valence edge of In₀.₅Ga₀.₅As into amorphous Al₂O₃, as a mean over its interfaces, is 1.76 eV (52%) under the median of 2 laboratories' measurements. On Al₂O₃ on As-terminated In₀.₅Ga₀.₅As(001): Its faces' As was allowed to bond to the film's metal but not to O, which sets a large dipole. Seven As atoms there are threefold. In HSE06 the film's bands, and probably its defects' levels with them, lie 1.7 eV lower against the channel than on a cation-terminated (001) face, and the barrier for electrons is 1.1 eV in place of 2.8. Measured barriers are nearer the latter."], "members": [{"member": "H in a bond of the channel, with the charge +1", "note": "The step is As–H + H in a bond of the channel → bare As + H₂, in a cell of charge +1. In HSE06 and r²SCAN H249 starts on As4 alone, and not midway in a bond. In HSE06 the path passes a well of at least 1.10 eV, so it is more than one step, and only one of its tops was climbed. In r²SCAN the path passes a well of at least 1.09 eV, which may come from a detour of the band, and only one of its tops was climbed.", "HSE06": 2.23, "HISS": 2.49, "r²SCAN": 1.99}, {"member": "H in a bond of the channel, with the charge −1", "note": "The step is As–H + H in a bond of the channel → bare As + H₂, in a cell of charge −1. In HSE06 and r²SCAN H249 starts on As7 alone, and not midway in a bond. In HSE06 and r²SCAN the program warned that an end may lie above its minimum, which would make the barrier from it too low. In r²SCAN another route's end, with the products placed otherwise, lies 0.07 eV under this one's, so the barrier from there is that much higher.", "HSE06": 1.0, "HISS": 1.2, "r²SCAN": 0.9}], "agreement": {"margin": 0.05, "all methods": {"on_each_member's_sign": {"agree": 2, "disagree": 0}, "on_each_pair's_order": {"agree": 1, "disagree": 0}}, "HISS against HSE06": {"on_each_member's_sign": {"agree": 2, "disagree": 0}, "on_each_pair's_order": {"agree": 1, "disagree": 0}, "mean_difference": 0.23, "mean_absolute_difference_as_percent_of_the_mean_size": 14.2, "mean_absolute_difference_in_changes_between_members_as_percent_of_their_mean_size": 4.9}, "r²SCAN against HSE06": {"on_each_member's_sign": {"agree": 2, "disagree": 0}, "on_each_pair's_order": {"agree": 1, "disagree": 0}, "mean_difference": -0.17, "mean_absolute_difference_as_percent_of_the_mean_size": 10.5, "mean_absolute_difference_in_changes_between_members_as_percent_of_their_mean_size": 11.4}}}, {"quantity": "the reverse barrier, in eV", "methods_and_checks": ["Plane-wave PAW DFT, with waves that fade out about a cutoff of 510 eV and end at 561, the one k-point (¼, ¼, ¼) and 0.01 eV of Gaussian smearing. A learned potential proposed each route, and r²SCAN and HSE06 each relaxed its ends and its elastic band, unless a member's note says otherwise. The other hybrids are single points on HSE06's path, and the other functionals on r²SCAN's. Each member has its own lowest route, so the partner atoms can differ, as well as what the series changes. A route has a start and an end. Each is this route's own local minimum, with the reactants or the products side by side, and their lowest form can lie well under it. A site alone was relaxed once from the clean stack's structure, with no search for lower forms. Against 10 measured activation energies of H₂'s reaction with dangling bonds and of the H's loss, with zero-point terms, HSE06 was 0.35 eV off on average (16% of their size). That missed our marks, but beat predicting no change between like cases. The others' mean misses were: HISS 0.36 eV (17%), r²SCAN 0.39 eV (18%). At the Si and Ge of a channel, its barriers counted from H₂ in the gas were on average 0.33 eV too low (21%), and its energies to free an H atom 0.48 eV too high (18%). Some of the measured barriers count from H₂ dissolved in the oxide, which could move that first error by 0.1 eV (6%) either way. Those are all in Si, SiGe, SiC or SiO₂, and no other material's, passivant's or step's energy was checked. For Al₂O₃ on As-terminated In₀.₅Ga₀.₅As(001), the HSE06 barrier for holes from In₀.₅Ga₀.₅As into amorphous Al₂O₃, as a mean over its interfaces, is 1.17 eV (44%) over one laboratory's measurement. For Al₂O₃ on As-terminated In₀.₅Ga₀.₅As(001), the HSE06 barrier for electrons from the valence edge of In₀.₅Ga₀.₅As into amorphous Al₂O₃, as a mean over its interfaces, is 1.76 eV (52%) under the median of 2 laboratories' measurements. On Al₂O₃ on As-terminated In₀.₅Ga₀.₅As(001): Its faces' As was allowed to bond to the film's metal but not to O, which sets a large dipole. Seven As atoms there are threefold. In HSE06 the film's bands, and probably its defects' levels with them, lie 1.7 eV lower against the channel than on a cation-terminated (001) face, and the barrier for electrons is 1.1 eV in place of 2.8. Measured barriers are nearer the latter."], "members": [{"member": "H in a bond of the channel, with the charge +1", "note": "The step is As–H + H in a bond of the channel → bare As + H₂, in a cell of charge +1. In HSE06 and r²SCAN H249 starts on As4 alone, and not midway in a bond. In HSE06 the path passes a well of at least 1.10 eV, so it is more than one step, and only one of its tops was climbed. In r²SCAN the path passes a well of at least 1.09 eV, which may come from a detour of the band, and only one of its tops was climbed.", "HSE06": 0.9, "HISS": 0.9, "r²SCAN": 0.73}, {"member": "H in a bond of the channel, with the charge −1", "note": "The step is As–H + H in a bond of the channel → bare As + H₂, in a cell of charge −1. In HSE06 and r²SCAN H249 starts on As7 alone, and not midway in a bond. In HSE06 and r²SCAN the program warned that an end may lie above its minimum, which would make the barrier from it too low. In r²SCAN another route's end, with the products placed otherwise, lies 0.07 eV under this one's, so the barrier from there is that much higher.", "HSE06": 0.62, "HISS": 0.7, "r²SCAN": 0.5}], "agreement": {"margin": 0.05, "all methods": {"on_each_member's_sign": {"agree": 2, "disagree": 0}, "on_each_pair's_order": {"agree": 1, "disagree": 0}}, "HISS against HSE06": {"on_each_member's_sign": {"agree": 2, "disagree": 0}, "on_each_pair's_order": {"agree": 1, "disagree": 0}, "mean_difference": 0.04, "mean_absolute_difference_as_percent_of_the_mean_size": 5.3, "mean_absolute_difference_in_changes_between_members_as_percent_of_their_mean_size": 28.6}, "r²SCAN against HSE06": {"on_each_member's_sign": {"agree": 2, "disagree": 0}, "on_each_pair's_order": {"agree": 1, "disagree": 0}, "mean_difference": -0.145, "mean_absolute_difference_as_percent_of_the_mean_size": 19.1, "mean_absolute_difference_in_changes_between_members_as_percent_of_their_mean_size": 17.9}}}, {"quantity": "the reaction energy, in eV", "methods_and_checks": ["Plane-wave PAW DFT, with waves that fade out about a cutoff of 510 eV and end at 561, the one k-point (¼, ¼, ¼) and 0.01 eV of Gaussian smearing. A learned potential proposed each route, and r²SCAN and HSE06 each relaxed its ends and its elastic band, unless a member's note says otherwise. The other hybrids are single points on HSE06's path, and the other functionals on r²SCAN's. Each member has its own lowest route, so the partner atoms can differ, as well as what the series changes. A route has a start and an end. Each is this route's own local minimum, with the reactants or the products side by side, and their lowest form can lie well under it. A site alone was relaxed once from the clean stack's structure, with no search for lower forms. Against 10 measured activation energies of H₂'s reaction with dangling bonds and of the H's loss, with zero-point terms, HSE06 was 0.35 eV off on average (16% of their size). That missed our marks, but beat predicting no change between like cases. The others' mean misses were: HISS 0.36 eV (17%), r²SCAN 0.39 eV (18%). At the Si and Ge of a channel, its barriers counted from H₂ in the gas were on average 0.33 eV too low (21%), and its energies to free an H atom 0.48 eV too high (18%). Some of the measured barriers count from H₂ dissolved in the oxide, which could move that first error by 0.1 eV (6%) either way. Those are all in Si, SiGe, SiC or SiO₂, and no other material's, passivant's or step's energy was checked. For Al₂O₃ on As-terminated In₀.₅Ga₀.₅As(001), the HSE06 barrier for holes from In₀.₅Ga₀.₅As into amorphous Al₂O₃, as a mean over its interfaces, is 1.17 eV (44%) over one laboratory's measurement. For Al₂O₃ on As-terminated In₀.₅Ga₀.₅As(001), the HSE06 barrier for electrons from the valence edge of In₀.₅Ga₀.₅As into amorphous Al₂O₃, as a mean over its interfaces, is 1.76 eV (52%) under the median of 2 laboratories' measurements. On Al₂O₃ on As-terminated In₀.₅Ga₀.₅As(001): Its faces' As was allowed to bond to the film's metal but not to O, which sets a large dipole. Seven As atoms there are threefold. In HSE06 the film's bands, and probably its defects' levels with them, lie 1.7 eV lower against the channel than on a cation-terminated (001) face, and the barrier for electrons is 1.1 eV in place of 2.8. Measured barriers are nearer the latter."], "members": [{"member": "H in a bond of the channel, with the charge +1", "note": "The step is As–H + H in a bond of the channel → bare As + H₂, in a cell of charge +1. In HSE06 and r²SCAN H249 starts on As4 alone, and not midway in a bond. In HSE06 the path passes a well of at least 1.10 eV, so it is more than one step, and only one of its tops was climbed. In r²SCAN the path passes a well of at least 1.09 eV, which may come from a detour of the band, and only one of its tops was climbed.", "HSE06": 1.33, "HISS": 1.59, "r²SCAN": 1.26}, {"member": "H in a bond of the channel, with the charge −1", "note": "The step is As–H + H in a bond of the channel → bare As + H₂, in a cell of charge −1. In HSE06 and r²SCAN H249 starts on As7 alone, and not midway in a bond. In HSE06 and r²SCAN the program warned that an end may lie above its minimum, which would make the barrier from it too low. In r²SCAN another route's end, with the products placed otherwise, lies 0.07 eV under this one's, so the barrier from there is that much higher.", "HSE06": 0.38, "HISS": 0.5, "r²SCAN": 0.4}], "agreement": {"margin": 0.05, "all methods": {"on_each_member's_sign": {"agree": 2, "disagree": 0}, "on_each_pair's_order": {"agree": 1, "disagree": 0}}, "HISS against HSE06": {"on_each_member's_sign": {"agree": 2, "disagree": 0}, "on_each_pair's_order": {"agree": 1, "disagree": 0}, "mean_difference": 0.19, "mean_absolute_difference_as_percent_of_the_mean_size": 22.2, "mean_absolute_difference_in_changes_between_members_as_percent_of_their_mean_size": 14.7}, "r²SCAN against HSE06": {"on_each_member's_sign": {"agree": 2, "disagree": 0}, "on_each_pair's_order": {"agree": 1, "disagree": 0}, "mean_difference": -0.025, "mean_absolute_difference_as_percent_of_the_mean_size": 5.3, "mean_absolute_difference_in_changes_between_members_as_percent_of_their_mean_size": 9.5}}}]}